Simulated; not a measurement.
{"formula": "CaLaBi6", "space_group": "P4/mmm", "property": "electric field gradients and quadrupole couplings", "method": {"name": "r²SCAN+rVV10", "program": "dft", "known_error": "In our tests on 74 crystals, 83 quadrupole couplings of various elements lay typically 10% from the measured ones, and within 25% four times in five, though small ones can be far off."}, "notes": ["The gradients are for atoms at rest. Vzz is the tensor's principal value of largest size. A coupling is the size of eQVzz/h, for the isotope's tabulated quadrupole moment Q (Stone, IAEA, INDC(NDS)-0833, 2021, and for Bi arXiv:2503.19488). A site's number counts its element's sites in the structure's order. The gradients are calculated with harder PAW data than usual, which can change the gradients at elements other than Bi by about a tenth.", "Spin–orbit coupling is left out, which can move the gradients at and beside Bi. In our tests it moved some heavy elements' by next to nothing, and Bi's in Bi₂Se₃ by over half."], "caution": "Some of these results are doubtful; see the notes after them.", "values": {"sites": {"Ca": {"Vzz_1e21_V_per_m2": 0.14, "asymmetry": 0.0, "isotope": "43Ca", "quadrupole_coupling_size_MHz": 0.14, "highest_NQR_line_MHz": 0.03}, "La": {"Vzz_1e21_V_per_m2": 0.29, "asymmetry": 0.0, "isotope": "139La", "quadrupole_coupling_size_MHz": 1.43, "highest_NQR_line_MHz": 0.306}, "Bi1": {"Vzz_1e21_V_per_m2": 54.9, "asymmetry": 0.0, "Vzz_axis": "along c", "isotope": "209Bi", "quadrupole_coupling_size_MHz": 560, "highest_NQR_line_MHz": 93.3}, "Bi2": {"Vzz_1e21_V_per_m2": 70.5, "asymmetry": 0.0, "Vzz_axis": "along c", "isotope": "209Bi", "quadrupole_coupling_size_MHz": 719, "highest_NQR_line_MHz": 120}, "Bi3": {"Vzz_1e21_V_per_m2": 55.3, "asymmetry": 0.05, "Vzz_axis": "at right angles to c", "isotope": "209Bi", "quadrupole_coupling_size_MHz": 564, "highest_NQR_line_MHz": 93.9}}}, "structure": {"cell": {"a": 4.929, "c": 10.043}, "sites": [["Ca", "1a", 0, 0, 0], ["La", "1b", 0, 0, 0.5], ["Bi", "1c", 0.5, 0.5, 0], ["Bi", "1d", 0.5, 0.5, 0.5], ["Bi", "4i", 0, 0.5, 0.2458]], "relaxed_in": "r²SCAN+rVV10", "starting_structure": "a calculated one from the Alexandria database"}, "ground_state": {"method": "r²SCAN+rVV10", "program": "dft", "energy_above_hull_meV_per_atom": 39, "magnetic_order": "none"}, "notes_on_the_results": {"notes": ["By Löwdin's projections, Bi1's p orbital along the axis of Vzz holds 0.92 electrons, and the two across it 1.17 each on average; Bi2's p orbital along the axis of Vzz holds 0.93 electrons, and the two across it 1.17 each on average; Bi3's p orbital along the axis of Vzz holds 0.94 electrons, and the two across it 1.16 each on average. These counts move charge from anions to cations, so they compare only between sites with like neighbours, and to about 0.03 electron. In our tests such counts followed large changes of a gradient, but not always those of about 10%.", "At Ca and La, a coarser mesh of k-points may change the gradient by up to a quarter, or by 0.04 × 10²¹ V/m² where it is small.", "The remaining notes are on the crystal's structure and ground state.", "Spin–orbit coupling takes the ground state's density of states at the Fermi level from 0.48 to 0.60 per eV per atom."]}, "run_times": {"this_property": ["r²SCAN+rVV10 single point with electric field gradients, 2 runs (8 atoms, 800 eV cutoff): 32 s (810 k-points) and 57 s (1,620 k-points) on 16 vCPUs (AMD EPYC).", "r²SCAN+rVV10 single point (8 atoms, 384 k-points): 29 s on 4 vCPUs (AMD EPYC).", "Together these used 26 vCPU-minutes."]}}